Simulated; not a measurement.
{"material": "SrZrO₃/LaLuO₃ on LaLuO₃(001)", "family": "junctions of perovskite oxides", "design": {"substrate": "LaLuO3", "face": "001", "first": "SrZrO3", "second": "LaLuO3"}, "junction": "SrZrO₃/LaLuO₃ on LaLuO₃(001)", "structure": "perovskite", "substrate": "LaLuO₃", "face": "(001)", "method": {"program": "dft", "version": "0.2.0 for most permittivities and relaxations of superlattices", "settings": "PAW at 520 eV. Each layer is relaxed in r²SCAN as a strained bulk crystal. Its band edges are those of a dielectric-dependent hybrid, which is PBE0 with its share of exact exchange set once to the inverse of the layer's electronic permittivity in r²SCAN. r²SCAN adds the shifts from a finer k-mesh and from spin–orbit coupling. The potentials at the atoms of an r²SCAN superlattice line up the two layers, whose middles are held while the interfaces relax, and the barriers are the mean of its two interfaces'."}, "check_against_measurements": {"summary": "The barrier for holes was compared with five measured junctions (Schafranek et al., 2011; Treske et al., 2015; Baniecki et al., 2017; Kim et al., 2019; Hoffmann et al., 2026), which are too few for a verdict. Two of the five are photoemission values that their authors think 0.3 and 0.4 eV too small, and two more junctions were left out since laboratories disagree. Its mean error was 0.58 eV in a value, more than the measured values' mean size of 0.34 eV, and 0.43 eV in a change between two junctions, which beats predicting no change (0.73 eV) only through one of the five. Two barriers calculated as 1.1 eV were measured as 0.16 and 0.30 eV, and one calculated as −0.54 eV as 0.15 eV. HSE06, which hadn't been chosen beforehand, did better on the same five, with 0.37 eV in a value and 0.16 eV in a change. The barrier for electrons did worse than predicting no change, with a mean error of 1.2 eV on six junctions, whose values were derived from valence offsets and gaps, or from tunnelling fits that their authors call underestimates (Kim et al., 2017 and 2019; Cho et al., 2021). Alloys and the gaps are unchecked.", "properties": {"barrier for holes": {"bar": "missed, with too few cases, an error in a change of 0.43 eV, against a bar of 0.35 and 0.73 for predicting no change, and an error in a value of 0.58 eV, against a bar of 0.17", "least_change_taken_as_resolved": "0.75 eV"}}, "failed": {"barrier for electrons": "an error in a change of 0.83 eV, against a bar of 0.13 and 0.27 for predicting no change"}}, "warnings": "An alloy is one small ordered cell, the interfaces are undoped, and the atoms don't vibrate. Whether a layer could be grown, or would relax its strain, separate or take another structure, is untested. Each bulk layer keeps a centre of inversion, so a ferroelectric is calculated unpolarised. The superlattice's free planes can polarise. In five junctions with a titanate, barring their moves in the plane changed the r²SCAN line-up by up to 0.05 eV. Relaxed in the DFT code's r²SCAN, eleven alloys' lattice constants lay from 0.1% below to 0.8% above the interpolated ones, so an alloy's strains can be out by that much. Two B cations in equal amounts are in rock-salt order, whose gap may be far from a random alloy's. The layers share an AO plane at one interface and a BO₂ plane at the other, and the barriers are the mean of the two. Those planes leave no charge even where the cations' valences differ, so any electron gas is left out.", "definitions": "The barrier for electrons is the second layer's conduction edge less the first's, and that for holes is the first's valence edge less the second's. Of the four methods, the last is the result, and the only one that the check against measurements speaks of. The substrate only sets the lattice in the plane. Strain is positive under tension, against a lattice that in an alloy is interpolated linearly between calculated ones.", "barriers_from_the_first_layer_into_the_second_eV": {"r²SCAN": {"electrons": 1.154, "holes": -0.766}, "HSE06": {"electrons": 1.541, "holes": -0.524}, "dielectric-dependent hybrid": {"electrons": 1.506, "holes": -0.582}, "that hybrid with spin–orbit coupling": {"electrons": 1.525, "holes": -0.795}}, "calculated_alignment": "staggered (type II)", "layers": [{"material": "SrZrO₃", "is_an_ordered_model_of_an_alloy": false, "strains_along_the_cell_vectors_in_the_plane_percent": [1.77, 1.77], "principal_strains_in_the_plane_percent": [1.77, 1.77], "strain_along_the_growth_percent": -1.17, "mean_bonds_A": {"Zr–O": 2.115}, "mean_B_O_B_angles_degrees": {"in the plane": 158.3, "across the plane": 153.7}, "electronic_permittivity_r2scan": 4.25, "share_of_exact_exchange": 0.235, "orbitals_of_the_edges_r2scan": {"valence": {"O 2p": 0.985, "Sr 5s": 0.005}, "conduction": {"O 2p": 0.019, "Zr 4d": 0.97, "Sr 5s": 0.008}}, "gap_eV": {"r²SCAN": 4.199, "HSE06": 5.224, "dielectric-dependent hybrid": 5.843, "that hybrid with spin–orbit coupling": 5.832}, "structure_before_relaxing_A": {"symbols": ["O", "O", "O", "O", "O", "O", "O", "O", "O", "O", "O", "O", "Zr", "Zr", "Zr", "Zr", "Sr", "Sr", "Sr", "Sr"], "cell": [[5.915, 0.0, 0.0], [0.0, 5.915, 0.0], [0.0, 0.0, 8.133816]], "positions": [[1.330875, 1.626625, -0.203331], [4.288375, 1.330875, 0.203331], [1.626625, 4.584125, -0.203331], [4.584125, 4.288375, 0.203331], [0.295771, 0.0, 2.033454], [2.661729, 2.9575, 2.033454], [1.330875, 1.626625, 4.270239], [4.288375, 1.330875, 3.863577], [1.626625, 4.584125, 4.270239], [4.584125, 4.288375, 3.863577], [-0.295771, 0.0, 6.100362], [3.253271, 2.9575, 6.100362], [0.0, 0.0, 0.0], [2.9575, 2.9575, 0.0], [0.0, 0.0, 4.066908], [2.9575, 2.9575, 4.066908], [2.9575, 0.0, 2.033454], [0.0, 2.9575, 2.033454], [2.9575, 0.0, 6.100362], [0.0, 2.9575, 6.100362]]}, "structure_after_relaxing_A": {"symbols": ["O", "O", "O", "O", "O", "O", "O", "O", "O", "O", "O", "O", "Zr", "Zr", "Zr", "Zr", "Sr", "Sr", "Sr", "Sr"], "cell": [[5.915, 0.0, 0.0], [0.0, 5.915, 0.0], [0.0, 0.0, 8.123764]], "positions": [[1.31608, 1.64354, 7.796178], [4.27358, 1.31396, 0.327586], [1.64142, 4.60104, 7.796178], [4.59892, 4.27146, 0.327586], [0.462458, 0.108034, 2.030941], [2.495042, 3.065534, 2.030941], [1.31608, 1.64354, 4.389469], [4.27358, 1.31396, 3.734296], [1.64142, 4.60104, 4.389469], [4.59892, 4.27146, 3.734296], [5.452542, -0.108034, 6.092823], [3.419958, 2.849466, 6.092823], [0.0, 0.0, 0.0], [2.9575, 2.9575, 0.0], [0.0, 0.0, 4.061882], [2.9575, 2.9575, 4.061882], [2.995505, -0.160533, 2.030941], [-0.038005, 2.796967, 2.030941], [2.919495, 0.160533, 6.092823], [0.038005, 3.118033, 6.092823]]}}, {"material": "LaLuO₃", "is_an_ordered_model_of_an_alloy": false, "strains_along_the_cell_vectors_in_the_plane_percent": [0.0, 0.0], "principal_strains_in_the_plane_percent": [0.0, 0.0], "strain_along_the_growth_percent": 0.03, "mean_bonds_A": {"Lu–O": 2.211}, "warning": "The spin–orbit shift of a valence edge with Lu 4f in it is r²SCAN's, and is too large. In LaLuO₃ the DFT code gives 0.21 eV in r²SCAN, and 0.04 eV in the hybrid itself.", "mean_B_O_B_angles_degrees": {"in the plane": 143.3, "across the plane": 139.9}, "electronic_permittivity_r2scan": 4.36, "share_of_exact_exchange": 0.229, "orbitals_of_the_edges_r2scan": {"valence": {"O 2p": 0.685, "Lu 5p": 0.006, "Lu 4f": 0.269, "La 5p": 0.005, "La 5d": 0.026, "La 4f": 0.008}, "conduction": {"O 2p": 0.017, "Lu 5d": 0.306, "La 5d": 0.125, "La 4f": 0.551}}, "gap_eV": {"r²SCAN": 4.587, "HSE06": 6.241, "dielectric-dependent hybrid": 6.767, "that hybrid with spin–orbit coupling": 6.562}, "structure_before_relaxing_A": {"symbols": ["O", "O", "O", "O", "O", "O", "O", "O", "O", "O", "O", "O", "Lu", "Lu", "Lu", "Lu", "La", "La", "La", "La"], "cell": [[5.915, 0.0, 0.0], [0.0, 5.915, 0.0], [0.0, 0.0, 8.365]], "positions": [[1.330875, 1.626625, -0.209127], [4.288375, 1.330875, 0.209127], [1.626625, 4.584125, -0.209127], [4.584125, 4.288375, 0.209127], [0.295747, 0.0, 2.09125], [2.661753, 2.9575, 2.09125], [1.330875, 1.626625, 4.391627], [4.288375, 1.330875, 3.973373], [1.626625, 4.584125, 4.391627], [4.584125, 4.288375, 3.973373], [-0.295747, 0.0, 6.27375], [3.253247, 2.9575, 6.27375], [0.0, 0.0, 0.0], [2.9575, 2.9575, 0.0], [0.0, 0.0, 4.1825], [2.9575, 2.9575, 4.1825], [2.9575, 0.0, 2.09125], [0.0, 2.9575, 2.09125], [2.9575, 0.0, 6.27375], [0.0, 2.9575, 6.27375]]}, "structure_after_relaxing_A": {"symbols": ["O", "O", "O", "O", "O", "O", "O", "O", "O", "O", "O", "O", "Lu", "Lu", "Lu", "Lu", "La", "La", "La", "La"], "cell": [[5.915, 0.0, 0.0], [0.0, 5.915, 0.0], [0.0, 0.0, 8.367468]], "positions": [[1.164442, 1.797795, 7.836551], [4.121942, 1.159705, 0.530917], [1.793058, 4.755295, 7.836551], [4.750558, 4.117205, 0.530917], [0.707586, 0.289029, 2.091867], [2.249914, 3.246529, 2.091867], [1.164442, 1.797795, 4.714651], [4.121942, 1.159705, 3.652817], [1.793058, 4.755295, 4.714651], [4.750558, 4.117205, 3.652817], [5.207414, -0.289029, 6.275601], [3.665086, 2.668471, 6.275601], [0.0, 0.0, -0.0], [2.9575, 2.9575, -0.0], [0.0, 0.0, 4.183734], [2.9575, 2.9575, 4.183734], [3.028921, -0.263099, 2.091867], [-0.071421, 2.694401, 2.091867], [2.886079, 0.263099, 6.275601], [0.071421, 3.220599, 6.275601]]}}], "superlattice": {"thicknesses_A": {"LaLuO₃": 23.0, "SrZrO₃": 26.4}, "atoms_held": [1, 3, 6, 8, 11, 14, 17, 20, 23, 26, 29, 31, 34, 36, 39, 42, 45, 48, 51, 53, 56, 59, 63, 66, 70, 73, 76, 79, 82, 85, 89, 92, 95, 98, 102, 105, 108, 111, 115, 118], "structure_before_relaxing_A": {"symbols": ["O", "O", "O", "O", "O", "O", "O", "O", "O", "O", "O", "O", "O", "O", "O", "O", "O", "O", "O", "O", "O", "O", "O", "O", "O", "O", "O", "O", "O", "O", "O", "O", "O", "Lu", "Lu", "Lu", "Lu", "Lu", "Lu", "Lu", "Lu", "Lu", "Lu", "Lu", "La", "La", "La", "La", "La", "La", "La", "La", "La", "La", "La", "O", "O", "O", "O", "O", "O", "O", "O", "O", "O", "O", "O", "O", "O", "O", "O", "O", "O", "O", "O", "O", "O", "O", "O", "O", "O", "O", "O", "O", "O", "O", "O", "O", "O", "O", "O", "O", "O", "O", "Zr", "Zr", "Zr", "Zr", "Zr", "Zr", "Zr", "Zr", "Zr", "Zr", "Zr", "Zr", "Zr", "Sr", "Sr", "Sr", "Sr", "Sr", "Sr", "Sr", "Sr", "Sr", "Sr", "Sr", "Sr", "Sr"], "cell": [[5.915, 0.0, 0.0], [0.0, 5.915, 0.0], [0.0, 0.0, 49.41277]], "positions": [[1.164442, 1.797795, 48.881853], [1.164442, 1.797795, 7.836551], [1.164442, 1.797795, 16.204019], [4.121942, 1.159705, 8.898385], [4.121942, 1.159705, 17.265853], [1.793058, 4.755295, 48.881853], [1.793058, 4.755295, 7.836551], [1.793058, 4.755295, 16.204019], [4.750558, 4.117205, 8.898385], [4.750558, 4.117205, 17.265853], [0.707586, 0.289029, 2.091867], [0.707586, 0.289029, 10.459335], [0.707586, 0.289029, 18.826803], [2.249914, 3.246529, 2.091867], [2.249914, 3.246529, 10.459335], [2.249914, 3.246529, 18.826803], [1.164442, 1.797795, 4.714651], [1.164442, 1.797795, 13.082119], [1.164442, 1.797795, 21.449587], [4.121942, 1.159705, 3.652817], [4.121942, 1.159705, 12.020285], [4.121942, 1.159705, 20.387753], [1.793058, 4.755295, 4.714651], [1.793058, 4.755295, 13.082119], [1.793058, 4.755295, 21.449587], [4.750558, 4.117205, 3.652817], [4.750558, 4.117205, 12.020285], [4.750558, 4.117205, 20.387753], [5.207414, 5.625971, 6.275601], [5.207414, 5.625971, 14.643069], [3.665086, 2.668471, 6.275601], [3.665086, 2.668471, 14.643069], [3.665086, 2.668471, 23.010537], [0.0, -0.0, 0.0], [0.0, -0.0, 8.367468], [0.0, -0.0, 16.734936], [2.9575, 2.9575, 8.367468], [2.9575, 2.9575, 16.734936], [0.0, -0.0, 4.183734], [0.0, -0.0, 12.551202], [0.0, -0.0, 20.91867], [2.9575, 2.9575, 4.183734], [2.9575, 2.9575, 12.551202], [2.9575, 2.9575, 20.91867], [3.028921, 5.651901, 2.091867], [3.028921, 5.651901, 10.459335], [3.028921, 5.651901, 18.826803], [5.843579, 2.694401, 2.091867], [5.843579, 2.694401, 10.459335], [5.843579, 2.694401, 18.826803], [2.886079, 0.263099, 6.275601], [2.886079, 0.263099, 14.643069], [0.071421, 3.220599, 6.275601], [0.071421, 3.220599, 14.643069], [0.071421, 3.220599, 23.010537], [1.31608, 1.64354, 24.713892], [1.31608, 1.64354, 32.837656], [1.31608, 1.64354, 40.96142], [4.27358, 1.31396, 25.369064], [4.27358, 1.31396, 33.492828], [4.27358, 1.31396, 41.616592], [4.27358, 1.31396, 0.327586], [1.64142, 4.60104, 24.713892], [1.64142, 4.60104, 32.837656], [1.64142, 4.60104, 40.96142], [4.59892, 4.27146, 25.369064], [4.59892, 4.27146, 33.492828], [4.59892, 4.27146, 41.616592], [4.59892, 4.27146, 0.327586], [0.462458, 0.108034, 27.072419], [0.462458, 0.108034, 35.196183], [0.462458, 0.108034, 43.319947], [2.495042, 3.065534, 27.072419], [2.495042, 3.065534, 35.196183], [2.495042, 3.065534, 43.319947], [1.31608, 1.64354, 29.430947], [1.31608, 1.64354, 37.554711], [1.31608, 1.64354, 45.678475], [4.27358, 1.31396, 28.775774], [4.27358, 1.31396, 36.899538], [4.27358, 1.31396, 45.023302], [1.64142, 4.60104, 29.430947], [1.64142, 4.60104, 37.554711], [1.64142, 4.60104, 45.678475], [4.59892, 4.27146, 28.775774], [4.59892, 4.27146, 36.899538], [4.59892, 4.27146, 45.023302], [5.452542, 5.806966, 23.010537], [5.452542, 5.806966, 31.134301], [5.452542, 5.806966, 39.258065], [5.452542, 5.806966, 47.381829], [3.419958, 2.849466, 31.134301], [3.419958, 2.849466, 39.258065], [3.419958, 2.849466, 47.381829], [0.0, -0.0, 25.041478], [0.0, -0.0, 33.165242], [0.0, -0.0, 41.289006], [2.9575, 2.9575, 25.041478], [2.9575, 2.9575, 33.165242], [2.9575, 2.9575, 41.289006], [2.9575, 2.9575, -0.0], [0.0, -0.0, 29.10336], [0.0, -0.0, 37.227124], [0.0, -0.0, 45.350888], [2.9575, 2.9575, 29.10336], [2.9575, 2.9575, 37.227124], [2.9575, 2.9575, 45.350888], [2.995505, 5.754467, 27.072419], [2.995505, 5.754467, 35.196183], [2.995505, 5.754467, 43.319947], [5.876995, 2.796967, 27.072419], [5.876995, 2.796967, 35.196183], [5.876995, 2.796967, 43.319947], [2.919495, 0.160533, 23.010537], [2.919495, 0.160533, 31.134301], [2.919495, 0.160533, 39.258065], [2.919495, 0.160533, 47.381829], [0.038005, 3.118033, 31.134301], [0.038005, 3.118033, 39.258065], [0.038005, 3.118033, 47.381829]]}, "structure_after_relaxing_A": {"symbols": ["O", "O", "O", "O", "O", "O", "O", "O", "O", "O", "O", "O", "O", "O", "O", "O", "O", "O", "O", "O", "O", "O", "O", "O", "O", "O", "O", "O", "O", "O", "O", "O", "O", "Lu", "Lu", "Lu", "Lu", "Lu", "Lu", "Lu", "Lu", "Lu", "Lu", "Lu", "La", "La", "La", "La", "La", "La", "La", "La", "La", "La", "La", "O", "O", "O", "O", "O", "O", "O", "O", "O", "O", "O", "O", "O", "O", "O", "O", "O", "O", "O", "O", "O", "O", "O", "O", "O", "O", "O", "O", "O", "O", "O", "O", "O", "O", "O", "O", "O", "O", "O", "Zr", "Zr", "Zr", "Zr", "Zr", "Zr", "Zr", "Zr", "Zr", "Zr", "Zr", "Zr", "Zr", "Sr", "Sr", "Sr", "Sr", "Sr", "Sr", "Sr", "Sr", "Sr", "Sr", "Sr", "Sr", "Sr"], "cell": [[5.915, 0.0, 0.0], [0.0, 5.915, 0.0], [0.0, 0.0, 49.41277]], "positions": [[1.20565, 1.868172, 49.125659], [1.164442, 1.797795, 7.836551], [1.168862, 1.792265, 16.192616], [4.121942, 1.159705, 8.898385], [4.121511, 1.163704, 17.272971], [1.863264, 4.758069, 49.132598], [1.793058, 4.755295, 7.836551], [1.786266, 4.752276, 16.198197], [4.750558, 4.117205, 8.898385], [4.740004, 4.127704, 17.291747], [0.685375, 0.283403, 2.124391], [0.707586, 0.289029, 10.459335], [0.703021, 0.294252, 18.825884], [2.305737, 3.20937, 2.072535], [2.249914, 3.246529, 10.459335], [2.241666, 3.243574, 18.819406], [1.171861, 1.803184, 4.71664], [1.164442, 1.797795, 13.082119], [1.083818, 1.840728, 21.395331], [4.127917, 1.170525, 3.63885], [4.121942, 1.159705, 12.020285], [4.095846, 1.157496, 20.400903], [1.80144, 4.761617, 4.696856], [1.793058, 4.755295, 13.082119], [1.687052, 4.673457, 21.43601], [4.759686, 4.117153, 3.649599], [4.750558, 4.117205, 12.020285], [4.714815, 4.120792, 20.444181], [5.202817, 5.624943, 6.279901], [5.207414, 5.625971, 14.643069], [3.66908, 2.667407, 6.274473], [3.665086, 2.668471, 14.643069], [3.573536, 2.800036, 23.047956], [0.035678, 0.005505, 0.022527], [0.0, 0.0, 8.367468], [-0.001791, 0.004656, 16.737392], [2.9575, 2.9575, 8.367468], [2.953534, 2.957879, 16.737342], [-0.008671, 0.005014, 4.191802], [0.0, 0.0, 12.551202], [0.003391, 0.005263, 20.907939], [2.971524, 2.963843, 4.189725], [2.9575, 2.9575, 12.551202], [2.912452, 2.946088, 20.911975], [3.009702, 5.679217, 2.06977], [3.028921, 5.651901, 10.459335], [3.028174, 5.651623, 18.832086], [5.838266, 2.699781, 2.070613], [5.843579, 2.694401, 10.459335], [5.830754, 2.703577, 18.859767], [2.88126, 0.26455, 6.275851], [2.886079, 0.263099, 14.643069], [0.07561, 3.220254, 6.274939], [0.071421, 3.220599, 14.643069], [0.067127, 3.237083, 22.943266], [1.25458, 1.696843, 24.640114], [1.31608, 1.64354, 32.837656], [1.316065, 1.644845, 40.95866], [4.242953, 1.297209, 25.417137], [4.27358, 1.31396, 33.492828], [4.272223, 1.314492, 41.614382], [4.155592, 1.305666, 0.529215], [1.611098, 4.584048, 24.669139], [1.64142, 4.60104, 32.837656], [1.641557, 4.600357, 40.962013], [4.596106, 4.259052, 25.408392], [4.59892, 4.27146, 33.492828], [4.597273, 4.27145, 41.614379], [4.640302, 4.178953, 0.536665], [0.475691, 0.115585, 27.064355], [0.462458, 0.108034, 35.196183], [0.462228, 0.110684, 43.315032], [2.489166, 3.057492, 27.06635], [2.495042, 3.065534, 35.196183], [2.496599, 3.059951, 43.323395], [1.318047, 1.643867, 29.430754], [1.31608, 1.64354, 37.554711], [1.315512, 1.655483, 45.682136], [4.277527, 1.315251, 28.778988], [4.27358, 1.31396, 36.899538], [4.271333, 1.319912, 45.024348], [1.644463, 4.602316, 29.42192], [1.64142, 4.60104, 37.554711], [1.655139, 4.609944, 45.673948], [4.597689, 4.274933, 28.773116], [4.59892, 4.27146, 36.899538], [4.600875, 4.265028, 45.010466], [5.358756, 5.693641, 23.055942], [5.457589, 5.806626, 31.130925], [5.452542, 5.806966, 39.258065], [5.423969, 5.763248, 47.347332], [3.418281, 2.852724, 31.132081], [3.419958, 2.849466, 39.258065], [3.432875, 2.833577, 47.409821], [-0.037939, 0.033517, 25.029189], [0.0, 0.0, 33.165242], [0.000193, -8e-05, 41.292126], [2.981941, 2.9718, 25.029449], [2.9575, 2.9575, 33.165242], [2.957043, 2.957267, 41.288869], [2.906583, 2.978487, 0.017174], [0.003038, 0.000391, 29.098529], [0.0, 0.0, 37.227124], [-0.004062, 0.013192, 45.361632], [2.957409, 2.953088, 29.099769], [2.9575, 2.9575, 37.227124], [2.960879, 2.972153, 45.35072], [2.992178, 5.744712, 27.102797], [2.995505, 5.754467, 35.196183], [2.993277, 5.75846, 43.315842], [5.881854, 2.804374, 27.085805], [5.876995, 2.796967, 35.196183], [5.877211, 2.797835, 43.312734], [2.888526, 0.208312, 22.980905], [2.92151, 0.158332, 31.138487], [2.919495, 0.160533, 39.258065], [2.940259, 0.194241, 47.338005], [0.03792, 3.118121, 31.137494], [0.038005, 3.118033, 39.258065], [0.024965, 3.157831, 47.334309]]}}, "run_times": ["r²SCAN relaxation of a strained layer in the DFT code, 4 runs (20 atoms): 44 to 96 s each on 16 vCPUs (AMD EPYC, Intel Xeon).", "r²SCAN bands and permittivity of a strained layer in the DFT code, 2 runs (20 atoms): 116 to 189 s each on 16 vCPUs (AMD EPYC, Intel Xeon).", "r²SCAN, HSE06, dielectric-dependent hybrid and spin–orbit levels of a strained layer in the DFT code, 2 runs (20 atoms): 171 to 180 s each on 16 vCPUs (AMD EPYC, Intel Xeon).", "r²SCAN relaxation of the superlattice (120 atoms): 468 s on 16 vCPUs (Intel Xeon)."]}